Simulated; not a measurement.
{"formula": "CsRbNbCl6", "space_group": "P-31c", "property": "electric field gradients and quadrupole couplings", "method": {"name": "r²SCAN+rVV10", "program": "dft", "known_error": "In our tests on 74 crystals, none a known magnet or with a U, 83 quadrupole couplings lay typically 10% from the measured ones, but small ones can be far off, and in four salts with nearly degenerate d orbitals Fe's Mössbauer splittings were mostly 1.6 to 3 times too large."}, "notes": ["The gradients are for atoms at rest. Vzz is the tensor's principal value of largest size. A coupling is the size of eQVzz/h, for the isotope's tabulated quadrupole moment Q (Stone, IAEA, INDC(NDS)-0833, 2021).", "The remaining notes are on the crystal's structure and ground state.", "Without a U, the gap in r²SCAN+rVV10 of a compound with moments on an open d shell can be several times too narrow.", "r²SCAN+rVV10 can choose the wrong magnetic order, or give one to a crystal that really has none."], "caution": "The crystal's structure or ground state is in some doubt; see the notes after the results.", "structure": {"cell": {"a": 7.922, "c": 11.498}, "sites": [["Cs", "2b", 0, 0, 0], ["Rb", "2c", "1/3", "2/3", 0.25], ["Nb", "2d", "2/3", "1/3", 0.25], ["Cl", "12i", 0.0806, 0.42, 0.628]], "relaxed_in": "r²SCAN+rVV10", "starting_structure": "a calculated one from the Alexandria database"}, "values": {"sites": {"Cs": {"Vzz_1e21_V_per_m2": 6.28, "asymmetry": 0.18, "isotope": "133Cs", "quadrupole_coupling_size_MHz": 0.521, "highest_NQR_line_MHz": 0.111}, "Rb": {"Vzz_1e21_V_per_m2": 2.55, "asymmetry": 0.1, "isotope": "87Rb", "quadrupole_coupling_size_MHz": 8.23, "highest_NQR_line_MHz": 4.12}, "Nb": {"Vzz_1e21_V_per_m2": 14.7, "asymmetry": 0.07, "isotope": "93Nb", "quadrupole_coupling_size_MHz": 114, "highest_NQR_line_MHz": 19.0}, "Cl": {"Vzz_1e21_V_per_m2": 8.67, "asymmetry": 0.55, "Vzz_axis": "towards a neighbouring Nb", "isotope": "35Cl", "quadrupole_coupling_size_MHz": 17.1, "highest_NQR_line_MHz": 8.98}}}, "ground_state": {"method": "r²SCAN+rVV10", "program": "dft", "energy_above_hull_meV_per_atom": 104, "magnetic_order": "ferromagnetic", "kind_of_order_is_decided_in_this_method": false}, "notes_on_the_results": {"notes": ["By Löwdin's projections, Cl's p orbital along the axis of Vzz holds 1.72 electrons, and the two across it 1.88 each on average. These counts move charge from anions to cations, so they compare only between sites with like neighbours, and to about 0.03 electron. In our tests an imbalance of under 0.2 electron followed the gradient poorly.", "The gradients are those of the magnetic state, whose order, uneven filling of the orbitals or slight distortion can give a site a gradient or an asymmetry that the structure's symmetry forbids. Where it makes a site's atoms differ, the largest is given. Vzz runs from +7.91 to +8.67 at Cl. An NQR line leaves out the hyperfine field of that order, which would split it.", "The remaining notes are on the crystal's structure and ground state.", "The magnetic order is undecided, since the lowest states are too close to rank with confidence. The spins lie 7.3 Å or more apart and hardly couple, so they would be paramagnetic at all but the lowest temperatures.", "A distortion to a lower symmetry strains the crystal by up to 0.4% and shifts atoms by up to 0.05 Å, which is averaged out in the structure that is given."]}, "run_times": {"this_property": ["r²SCAN+rVV10 single point with electric field gradients (18 atoms, 60 k-points, spin-polarised): 38 s on 16 vCPUs (Intel Xeon).", "r²SCAN+rVV10 single point (18 atoms, 60 k-points, spin-polarised): 76 s on 16 vCPUs (Intel Xeon).", "Together these used 30 vCPU-minutes."]}}